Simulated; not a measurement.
{"formula": "ZrSi2O6", "space_group": "C2/c", "property": "point defect", "of": {"defect": "Al on Zr's site"}, "method": {"name": "DD-RSH-CAM supercell at one k-point, with the atoms held where r²SCAN left them after a search in PBEsol, and corrected for its size", "program": "VASP 6.6.1, with our DFT code for the band gap and the permittivities, and pydefect 0.10.1 for the correction", "known_error": "Four deep acceptors' levels were 0.4 to 1.2 eV deeper than measured."}, "notes": ["Charges from +3 to −1 were calculated, in a supercell of 72 atoms whose images lie 9.9 Å apart. There, at one mean-value k-point, away from Γ, VASP relaxed 16 defect structures with PBEsol, and then, with r²SCAN, the best at each charge that the defect held. A relaxation stops, often at its first step in the second functional, once it is predicted to gain under 4 meV more in the first or 8 meV in the second, and that gain is counted. One that runs out of steps may have up to 50 meV left. The size correction (after Kumagai and Oba) uses a static permittivity of 6.6 to 8.1 by axis.", "VASP then ran DD-RSH-CAM on four of the defect's structures and on the perfect cell, with the atoms held. Those are the states that were stable in r²SCAN or might become so, and the hybrid hasn't tested any other charge. The valence-band top is the perfect cell's highest level, moved by r²SCAN's step from its k-point to the true top, and the gap of 9.2 eV is DD-RSH-CAM's by our DFT code. DD-RSH-CAM's share of exact exchange falls from 100% at short range to 34% at long range, which is the inverse of the crystal's electronic permittivity, and is half way between at 0.3 Å. Where a band edge is made of d levels whose shell isn't full, DD-RSH-CAM's gap can be far too wide: by 1 to 3 eV in the monoxides from MnO to NiO (Liu et al., 2020, J. Phys.: Condens. Matter 32, 015502). In our tests it is 0.7 eV too wide in TiO₂, whose shell is empty, and in LiCoO₂, whose cobalt has no moment, it is 6.5 eV where HSE06 gives 4.2.", "This Al has no valence electron left to give once the defect's charge is −1, so at +1 the further holes are on the host's atoms. Only the nearest neighbours are listed, so longer bonds may be left out.", "The remaining notes are on the crystal's structure and ground state.", "The gap in r²SCAN is typically 20 to 30% too narrow, by our tests."], "caution": "Some of these results are doubtful; see the notes after them.", "structure": {"cell": {"a": 9.901, "b": 9.202, "c": 5.373, "beta": 109.2}, "sites": [["Zr", "4e", 0, 0.1175, 0.25], ["Si", "8f", 0.2011, 0.4208, 0.2432], ["O", "8f", 0.1228, 0.0643, 0.6418], ["O", "8f", 0.1447, 0.2553, 0.2124], ["O", "8f", 0.1442, 0.4998, 0.9595]], "relaxed_in": "r²SCAN", "starting_structure": "a calculated one from the Alexandria database"}, "values": {"host_band_gap_eV": 9.17, "stable_charges": [2, 1, 0, -1], "transition_levels": [{"charges": "+2/+1", "above_valence_band_eV": 1.15, "below_conduction_band_eV": 8.03}, {"charges": "+1/0", "above_valence_band_eV": 1.84, "below_conduction_band_eV": 7.33}, {"charges": "0/-1", "above_valence_band_eV": 2.8, "below_conduction_band_eV": 6.38}]}, "ground_state": {"method": "r²SCAN", "program": "our DFT code", "energy_above_hull_meV_per_atom": 58, "magnetic_order": "none"}, "notes_on_the_results": {"notes": ["As the Fermi level rises through the gap, the defect's charge goes from +2 to +1, then 0, then −1. (+2/+1) lies 1.15 eV above the valence-band top and 8.03 eV below the conduction-band bottom. (+1/0) lies 1.84 eV above the valence-band top and 7.33 eV below the conduction-band bottom. (0/−1) lies 2.80 eV above the valence-band top and 6.38 eV below the conduction-band bottom.", "Counting from the valence-band top, the study from r²SCAN's energies, in HSE06's gap of 6.8 eV, has (0/−1) at 1.53 eV. That puts (0/−1) 5.26 eV below HSE06's conduction-band bottom.", "At a charge of −1, it has 6 O at 1.83 to 2.18 Å, where Zr had 6 O at 1.97 to 2.25 Å. At a charge of 0, with one unpaired electron and 93% of the atoms' spin on two O, it has 6 O at 1.89 to 2.00 Å, where Zr had 6 O at 1.97 to 2.25 Å. At a charge of +1, it has 6 O at 1.79 to 2.14 Å, where Zr had 6 O at 1.97 to 2.25 Å, and lies 0.4 Å off the site, and one O atom has moved 1.1 Å off its site, and two O have formed a bond of 1.54 Å. At a charge of +2, with one unpaired electron and 79% of the atoms' spin on one O, it has 6 O at 1.82 to 2.13 Å, where Zr had 6 O at 1.97 to 2.25 Å, and lies 0.4 Å off the site, and one O atom has moved 1.1 Å off its site, and two O have formed a bond of 1.54 Å.", "At a charge of +2, DD-RSH-CAM leaves a force of 5.8 eV/Å, net of any in the perfect cell, on an atom, so that state might gain up to some tenths of an eV by relaxing.", "In the study in r²SCAN, the last hole at a charge of +2 and +1 is bound hardly more deeply, if at all, than one that traps itself in the perfect crystal, which gains 0.84 eV with its self-interaction avoided. So it may belong or pass to the host, and those charges may not be stable."]}, "run_times": {"this_property": ["Our DFT code, r²SCAN DFPT permittivity and Born charges with their ground state (18 atoms, 45 k-points, further k-points of its own for the field's response): 13 s on 4 vCPUs (AMD EPYC 9R45).", "Our DFT code, RPA@r²SCAN dielectric matrix at one q-point with its ground state (18 atoms, 2 k-points, 964 empty bands, 150 eV screening cutoff): 22 s on 16 vCPUs (Intel Xeon).", "Our DFT code, DD-RSH-CAM single point (18 atoms, 24 k-points): 52 s on 16 vCPUs (AMD EPYC).", "Our DFT code, DD-RSH-CAM's screened stand-in single point with band energies (18 atoms, 24 k-points, bands at 3 k-points): 79 s on 16 vCPUs (Intel Xeon).", "Our DFT code, r²SCAN single point (18 atoms, 45 k-points): 8 s on 4 vCPUs (Intel Xeon 6975P-C).", "Our DFT code, HSE06 single point with band energies (18 atoms, 24 k-points, bands at 3 k-points): 52 s on 16 vCPUs (Intel Xeon).", "Our DFT code, r²SCAN single point with band energies (18 atoms, 90 k-points, bands at 4 k-points): 53 s on 4 vCPUs (AMD EPYC 7R43).", "Our DFT code, r²SCAN DFPT Γ-point phonons, permittivity and Born charges with their ground state (18 atoms, 45 k-points, further k-points of its own for the field's response): 26 s on 16 vCPUs (AMD EPYC).", "pydefect, finite-size charge corrections, 19 runs: 2 to 4 s each on 4 vCPUs, summing to 57 s.", "Its runs, timed or not, include those on the perfect crystal, and the semilocal search for the defect's structures."]}}